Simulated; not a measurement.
{"formula": "MgAuSn", "space_group": "F-43m", "property": "Raman spectrum", "method": {"name": "harmonic modes at Γ, from force constants by perturbation theory in r²SCAN", "program": "The DFT code, with our own scripts for the modes and their symmetries", "known_error": "In our tests on 8 metals, half of 23 measured Raman lines were met within 2.1%, but three were 13 to 15% off."}, "notes": ["The lines' areas aren't calculated.", "The k-points can move a metal's low modes far: in our tests a denser mesh raised one by half in one metal, and made a large imaginary one real in another.", "The values leave out spin–orbit coupling."], "caution": "Some of these results are doubtful; see the notes after them.", "structure": {"cell": {"a": 6.439}, "sites": [["Mg", "4a", 0, 0, 0], ["Au", "4c", 0.25, 0.25, 0.25], ["Sn", "4b", 0.5, 0.5, 0.5]], "relaxed_in": "r²SCAN", "starting_structure": "a measured one from the Crystallography Open Database"}, "values": {"lines_allowed_by_symmetry": 2, "strongest_line_cm-1": null, "strongest_line_percent_of_area": null, "strongest_line_efficiency_1e-9_per_cm_per_sr": null, "total_efficiency_1e-9_per_cm_per_sr": null, "lines": [{"frequency_cm-1": 130, "symmetry": "T2", "kinetic_energy_and_motion": "Sn 62%, Au 38%"}, {"frequency_cm-1": 209, "symmetry": "T2", "kinetic_energy_and_motion": "Mg 93%"}], "optical_modes_by_where_symmetry_allows_them": {"Raman and infrared": "2T2"}}, "ground_state": {"method": "r²SCAN", "program": "dft", "energy_above_hull_meV_per_atom": 0, "magnetic_order": "none"}, "notes_on_the_results": {"notes": ["In r²SCAN the crystal has no gap, so any laser would be in resonance.", "A separate calculation of its harmonic spectrum, by frozen waves, found no imaginary mode at its own wavevectors."]}, "run_times": {"this_property": ["r²SCAN DFPT Γ-point phonons with their ground state (3 atoms, 15×15×15 k-mesh): 2.0 min on 16 vCPUs (AMD EPYC)."]}}